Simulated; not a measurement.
{"formula": "BaGa4O7", "space_group": "Pmn2_1", "property": "point defect", "of": {"defect": "interstitial Ba"}, "method": {"name": "r²SCAN supercell at one k-point, searched from several starting structures in PBEsol, corrected for its size, and set against HSE06's band edges", "program": "VASP 6.6.1, with our DFT code for the band edges and the permittivity, and pydefect 0.10.1 for the correction"}, "notes": ["Charges from +2 to 0 were calculated, in a supercell of 96 atoms whose images lie 10.5 Å apart. There, at one mean-value k-point, away from Γ, VASP relaxed six defect structures with PBEsol, and then, with r²SCAN, the best at each charge that the defect held. A relaxation stops, often at its first step in the second functional, once it is predicted to gain under 4 meV more in the first or 8 meV in the second, and that gain is counted. One that runs out of steps may have up to 50 meV left. The size correction (after Kumagai and Oba) uses a static permittivity of 10.8 to 15.2 by axis.", "Only its likeliest places were calculated, so a lower one may have been missed. Only the nearest neighbours are listed, so longer bonds may be left out.", "The remaining notes are on the crystal's structure and ground state.", "The gap in r²SCAN is typically 20 to 30% too narrow, by our tests."], "caution": "Some of these results are doubtful; see the notes after them.", "values": {"stable_charges": null, "transition_levels": null}, "structure": {"cell": {"a": 13.109, "b": 5.237, "c": 4.985}, "sites": [["Ba", "2a", 0, 0.1772, 0], ["Ga", "4b", 0.1172, 0.6782, 0.4955], ["Ga", "4b", 0.249, 0.1871, 0.4841], ["O", "2a", 0, 0.8244, 0.3799], ["O", "4b", 0.1265, 0.7232, 0.8597], ["O", "4b", 0.1282, 0.3399, 0.4109], ["O", "4b", 0.2319, 0.8505, 0.3551]], "relaxed_in": "r²SCAN", "starting_structure": "a calculated one from the Alexandria database"}, "ground_state": {"method": "r²SCAN", "program": "our DFT code", "energy_above_hull_meV_per_atom": 37, "magnetic_order": "none"}, "notes_on_the_results": {"notes": ["The band edges are HSE06's, by our DFT code, 4.6 eV apart. Aligned by the mean electrostatic potential, HSE06's valence-band top lies 0.78 eV below r²SCAN's, and its conduction-band bottom 0.35 eV above r²SCAN's, whose gap is 3.45 eV with the supercell's settings. Unless it is said below, a deep level stays put while those edges move, so its depth changes by that edge's shift.", "The defect's levels aren't settled, since at a charge of +2, +1 and 0 the whole cell rearranged. Started from the same rearrangement, the perfect supercell gains nothing that matters in PBEsol, so the rearrangement is the defect's own, and reaches too far for this cell.", "The study goes on without counting those runs of the defect, so none of the numbers below is settled. That leaves no calculated state at a charge of +1 and 0, though one there may be stable. It may lie far lower, so any formation energy below may be far too high, and any charge beyond those that were calculated is a guess. As the Fermi level rises through the gap, the defect's charge goes from +2 to +1, then 0. (+2/+1) isn't settled: at a charge of +1, a state that holds its electron may be missing. (+1/0) isn't settled: at a charge of +1, a state that holds its electron may be missing. It isn't known whether the defect can turn negative.", "At a charge of +2, it has 5 O at 2.44 to 2.81 Å, and one Ba atom has moved 1.4 Å away from it.", "Formation energy, not settled: 1.84 eV with the Fermi level in mid-gap (−2.74 eV at the valence-band top and 6.27 eV or less at the conduction-band bottom), under the conditions of growth that favour the defect most, with a chemical potential, counted from the element at 0 K, of −3.44 eV for Ba, in equilibrium with solid Ba₂Ga₆O₁₁ from the Materials Project, solid BaGa₁₂O₁₉ from the Materials Project and solid GaO from our own calculations. Under the conditions that favour it least, it costs 2.28 eV more. Where the energy is below zero, the defect would form until it had moved the Fermi level. These energies put the crystal 31 meV per atom above its competing phases of other formulas, so it is taken as level with them, which narrows the chemical potentials' range or fixes them.", "At a charge of +2, +1 and 0 at least one starting structure didn't settle, or rearranged the whole cell, and is left out.", "These further numbers aren't settled. Another state at a charge of +2 isn't counted, since the whole cell rearranged. If it is counted, then by r²SCAN's own states, at +2, the charge is +2 throughout the gap. The formation energy in mid-gap is then 1.47 eV, under the conditions of growth that favour the defect most. With a calculated band mass of 0.36 free-electron masses, a hydrogen-like model would bind the electron at a charge of +1 by roughly 0.12 eV.", "The remaining notes are on the crystal's structure and ground state.", "The crystal lies 37 meV per atom above another structure of this formula, one built by analogy with a form of BaFe₄O₇, in space group P6_3/m."], "on_the_method": {"known_error": "This sort of defect wasn't checked systematically, but donors' levels deeper than 0.1 eV were 0.4 eV from measured ones on average, and anion vacancies' 0.6 eV; formation energies were 0.5 eV off for Schottky and Frenkel pairs, nearly all in halides, and a like calculation of neutral oxygen vacancies was 0.8 eV off."}}, "run_times": {"this_property": ["Our DFT code, r²SCAN single point (24 atoms, 32 k-points): 17 s on 4 vCPUs (AMD EPYC).", "Our DFT code, HSE06 single point (24 atoms, 18 k-points): 84 s on 16 vCPUs (AMD EPYC).", "Our DFT code, r²SCAN single point with band energies (24 atoms, 64 k-points, bands at 4 k-points): 24 s on 4 vCPUs (AMD EPYC).", "Our DFT code, r²SCAN DFPT Γ-point phonons, permittivity and Born charges with their ground state (24 atoms, 32 k-points, further k-points of its own for the field's response): 2.0 min on 16 vCPUs (AMD EPYC).", "pydefect, finite-size charge corrections, 6 runs: 2 to 3 s each on 4 vCPUs (AMD EPYC), summing to 13 s.", "Its runs, timed or not, include those on the perfect crystal, and any on an element, but not those behind its hull of competing phases."]}}